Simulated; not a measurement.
{"formula": "CuPuF6", "space_group": "P-1", "property": "effective masses", "method": {"name": "r²SCAN without spin–orbit coupling or phonons, as the bare bands' conductivity masses, averaged over each edge's carriers at 300 K", "program": "The DFT code and BoltzTraP2 26.3.1"}, "notes": ["A carrier's mass is the harmonic mean over directions.", "The distance to the next band is the least at one k-point, among the states within 0.1 eV of the edge.", "A density-of-states mass is that of one band with both spins which would hold as many carriers.", "The moments are held in their order, which a real crystal may have lost at 300 K. Another order, even of nearly the same energy, can halve or double a heavy mass.", "Values are capped at 50 mₑ. A heavier mass is only rough, and the interpolation's noise can make it far too light.", "In reality an actinide's 5f bands are much changed by spin–orbit coupling and by correlation, which are left out, so the figures for any edge that is made of them are only a rough guide.", "Coordinates of k are in the reciprocal axes of the conventional cell.", "The remaining notes are on the crystal's structure and ground state.", "A partly filled 5f shell has several states in r²SCAN, and a calculation can end in one that is up to 0.1 eV per atom above the lowest, with another gap and another ranking of the magnetic orders. An order of the 5f electrons can distort a crystal far more here than it really does: in our tests it strained a cubic one by 3.5%.", "r²SCAN puts the filled 5f levels of plutonium too high and the empty ones too low, so the real gap may be much wider than r²SCAN's, as it was by 1.5 to 2 eV in our tests of three dioxides.", "r²SCAN can choose the wrong magnetic order, or give one to a crystal that really has none."], "caution": "Some of these results are doubtful; see the notes after them.", "values": {"electron_mass_mₑ": 15, "electron_masses_by_direction_mₑ": {"at 6° from [011]": 8.2, "at 11° from [01−1]": 15, "at 2° from the normal to the bc plane": "over 50"}, "electron_density_of_states_mass_mₑ": 14, "effective_density_of_conduction_states_at_300_K_per_cm3": 1.2e+21, "conduction_bottom_at": "zone-boundary point k = (0, 0.5, 0)", "distance_to_the_next_conduction_band_of_its_spin_eV": 0.1, "distance_to_the_conduction_bottom_of_the_other_spin_eV": 1.05, "hole_mass_mₑ": 3.7, "hole_masses_by_direction_mₑ": {"at 10° from the normal to the bc plane": 1.7, "at 7° from b": 8.2, "at 9° from c": 9.5}, "hole_density_of_states_mass_mₑ": 2.9, "effective_density_of_valence_states_at_300_K_per_cm3": 1.2e+20, "valence_top_at": "zone-boundary point k = (0.5, 0, 0.5)", "distance_to_the_next_valence_band_of_its_spin_eV": 0.52, "distance_to_the_valence_top_of_the_other_spin_eV": 1.06}, "structure": {"cell": {"a": 5.089, "b": 5.166, "c": 5.734, "alpha": 89.74, "beta": 65.31, "gamma": 62.4}, "sites": [["Cu", "1a", 0, 0, 0], ["Pu", "1g", 0, 0.5, 0.5], ["F", "2i", 0.1313, 0.1027, 0.2377], ["F", "2i", 0.14, 0.2333, 0.7712], ["F", "2i", 0.4968, 0.3995, 0.2544]], "relaxed_in": "r²SCAN", "starting_structure": "a calculated one from the Open Quantum Materials Database"}, "ground_state": {"method": "r²SCAN", "program": "dft", "energy_above_hull_meV_per_atom": 68, "magnetic_order": "ferrimagnetic", "kind_of_order_is_decided_in_this_method": false}, "notes_on_the_results": {"notes": ["Electrons, whose edge lies at the zone-boundary point k = (0, 0.5, 0): 8.25 mₑ at 6° from [011], 14.9 at 11° from [01−1] and 150 at 2° from the normal to the bc plane, with a harmonic mean of 15.4. Their density-of-states mass, that of one band with both spins which would hold as many carriers as all their valleys do, is 13.5 mₑ. At the edge's own wavevector, the next band of its spin lies 0.54 eV higher. Among the states within 0.1 eV of the edge, that vertical distance falls to about 0.10 eV. The other spin's edge lies about 1.05 eV higher.", "The gap of these bands, 0.80 eV, is well under HSE06's, 3.44, so their edges may be other states than the real ones, or have other shapes.", "The remaining notes are on the crystal's structure and ground state.", "The crystal's relaxation began in space group R-3 with 8 atoms in the primitive cell, and didn't keep that symmetry.", "The ground state's moments on plutonium are the spins alone, without the orbital moments that spin–orbit coupling brings. The real moments on plutonium, and their order, may be quite different, or they may vanish.", "The magnetic order is undecided, since the states that were compared may fill their orbitals differently.", "Against the structure on which the magnetic orders were first compared, the lowest one's relaxation strains the crystal by up to 5.1% and shifts atoms by up to 0.12 Å."], "on_the_method": {"known_error": "We have no test on magnets or on bands as narrow as its electrons' and holes', whose masses depend strongly on the functional, and whose real carriers often hop as small polarons."}}, "run_times": {"this_property": ["r²SCAN single point with band energies, 5 runs (8 atoms, 336 k-points, spin-polarised): from 36 s (bands at 320 k-points) to 85 s (bands at 294 k-points) on 16 vCPUs, summing to 5.0 min.", "BoltzTraP2, band interpolation and Boltzmann transport (8 atoms, 3 bands, 705 irreducible k-points): 14 s on 4 vCPUs (AMD EPYC).", "Together these used 81 vCPU-minutes."]}}